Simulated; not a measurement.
{"formula": "MoCr7", "space_group": "R-3m", "property": "orbital make-up of the electronic states", "method": {"name": "r²SCAN, with Löwdin's projections of the states", "program": "our DFT code", "known_error": "In our tests on 61 crystals, our DFT code and VASP agreed within 0.05 eV on a centre and 1 point on a share nine times in ten, but another choice of orbitals often changes a share by 10 to 60% of itself, and typically moves a centre by 0.1 eV, or by 0.3 for an early metal's d and 0.7 for a metal's p."}, "notes": ["Our DFT code projects the states on free atoms' orbitals, made orthogonal by Löwdin's method, and our own script averages over energy, so counts and shares are approximate.", "A shell's centre is the mean energy of the middle 80% of its filled states, over all its element's atoms, and its marks are the means around their 10% and 90% points. Its count includes its share of the bonds, so a formally empty shell has one too.", "Energies are from the Fermi level, and states are counted down to −17 eV. A shell may have gaps between its marks, so its centre is a mean and needn't be a level. Weight in a distant band can pull a mark far out, and the centre too.", "Densities of states are of both spins, and are converged to about 5%, except beside narrow peaks and in dips. Those at the Fermi level are averaged over about 0.1 eV, so beside a steep edge they take in its tail.", "The rest of the states lies in shells that aren't named, such as most elements' outer s, or in no orbital, as between the atoms. Most metals' empty p shells aren't projected on, so their neighbours' counts and shares take in part of that weight.", "The remaining notes are on the crystal's structure and ground state.", "r²SCAN puts the magnetic metals Cr, Fe and Co too low in energy beside many of their compounds, so one that has been made can seem unstable, most of all where that element is among its competing phases.", "r²SCAN can give a metal moments that are too large, or that the real one lacks, and can choose the wrong order.", "r²SCAN's large moments on Cr made several metals' volumes over 5% too large in our tests."], "structure": {"cell": {"a": 8.448, "c": 10.358}, "sites": [["Mo", "6c", 0, 0, 0.1256], ["Cr", "6c", 0, 0, 0.3762], ["Cr", "18h", 0.1661, 0.8339, 0.4581], ["Cr", "18h", 0.1661, 0.8339, 0.7079]], "relaxed_in": "r²SCAN", "starting_structure": "a calculated one from the Alexandria database"}, "values": {"filled_shells": {"Mo 4d": {"electrons_per_atom": 5.3, "centre_eV": -2.89, "lower_mark_eV": -4.5, "upper_mark_eV": -1.2}, "Cr 3d": {"electrons_per_atom": 5.0, "centre_eV": -2.55, "lower_mark_eV": -4.0, "upper_mark_eV": -1.4}}, "states_at_the_fermi_level_per_eV_per_atom": 0.15, "mean_states_per_eV_per_atom_in_ranges_from_the_fermi_level": {"−1.5 to 0 eV": 0.57, "−0.3 to 0 eV": 0.13, "0 to 0.3 eV": 0.19, "0 to 1.5 eV": 1.28}, "shares_at_the_fermi_level_percent": {"Cr 3d": 62, "Mo 4d": 10, "the rest": 28}, "states_at_the_fermi_level_per_eV_per_atom_of_its_element": {"Mo 4d": 0.12, "Cr 3d": 0.11}}, "ground_state": {"method": "r²SCAN", "program": "our DFT code", "energy_above_hull_meV_per_atom": 57, "magnetic_order": "antiferromagnetic"}, "notes_on_the_results": {"notes": ["Within 1.5 eV of the Fermi level the density of states, per eV and atom and averaged over about 0.1 eV, is highest (2.25) at +1.30 eV. Within 1.5 eV of the Fermi level it is lowest (0.12) at −0.10 eV."]}, "run_times": {"this_property": ["Our DFT code, r²SCAN single point with density of states (16 atoms, 6×6×6 k-mesh, 11×11×11 k-mesh for the density of states, spin-polarised): 96 s on 16 vCPUs (AMD EPYC)."]}}